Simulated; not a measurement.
{"formula": "Cs2NbCl6", "space_group": "Fm-3m", "property": "magnetic ground state among collinear orders", "method": {"name": "r²SCAN+rVV10", "program": "dft", "known_error": "On insulators without a U in our tests, it told rightly whether a magnet has a net moment or is an antiferromagnet in 124 of 135, missed measured ordered moments by 0.4 μB on average, and gave an order to 9 of 22 that really have none. Its competing phases and elements may have used any of our builds. Put on one zero, their energies agreed within 0.13 meV per atom in nine of ten, but about one magnetic run in fifty ended in another state."}, "notes": ["The moments are spins alone, and a site's is that within a sphere whose radius is about 0.4 of its atom's shortest bond. That holds only a third to three quarters of a 4d or 5d ion's spin.", "Without a U, the gap in r²SCAN+rVV10 of a compound with moments on an open d shell can be several times too narrow."], "caution": "Some of these results are doubtful; see the notes after them.", "structure": {"cell": {"a": 10.224}, "sites": [["Cs", "8c", 0.25, 0.25, 0.25], ["Nb", "4a", 0, 0, 0], ["Cl", "24e", 0.2373, 0, 0]], "relaxed_in": "r²SCAN+rVV10", "starting_structure": "a calculated one, made by putting other elements into a structure from the Materials Project or the Crystallography Open Database and relaxing it with the learned potential PET-OMat"}, "values": {"magnetic_order": "ferromagnetic", "kind_of_order_is_decided_in_this_method": true, "net_moment_μB_per_formula_unit": 1.0, "magnetisation_T": 0.044, "site_moments_μB": {"Nb": 0.64}, "list_of_orders_from_another_structure_or_filling": [{"order": "parallel spins", "energy_meV_per_magnetic_atom": 0}, {"order": "spins opposed in 1/3 of the Nb–Nb pairs at 7.21 Å", "energy_meV_per_magnetic_atom": 2.3}, {"order": "spins opposed in 2/3 of the Nb–Nb pairs at 7.21 Å", "energy_meV_per_magnetic_atom": 3.7}, {"order": "spins opposed in all of the Nb–Nb pairs at 7.21 Å", "energy_meV_per_magnetic_atom": 4.1}]}, "ground_state": {"method": "r²SCAN+rVV10", "program": "dft", "energy_above_hull_meV_per_atom": 0}, "notes_on_the_results": {"notes": ["By their coarse meshes of k-points, the list's energies can be several meV off.", "The runs in the list of orders had another structure, spin state or filling of the orbitals than the ground state, so their energies don't measure the coupling of its spins.", "This is the lowest state found from 12 collinear starts. The list's distances and energies, per Nb, are from rougher runs with fewer k-points, on one structure close to the final one. With the two compared states relaxed and with the full k-points, the best other state lies 2.3 meV per Nb higher.", "Parallel spins gain 123 meV per Nb on leaving the crystal's symmetry, under which the electrons share a degenerate level's orbitals equally. That comes from filling some of those orbitals rather than others, together with the distortion, and mostly from the filling if the atoms hardly move.", "A distortion to a lower symmetry strains the crystal by up to 0.7% and shifts atoms by up to 0.02 Å, which is averaged out in the structure that is given."]}}